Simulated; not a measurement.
{"formula": "Sc3MgC", "space_group": "Pm-3m", "property": "Bader charges", "method": {"name": "r²SCAN, with Bader's analysis of the density", "program": "our DFT code", "known_error": "In our tests on over 100 crystals, our DFT code's and VASP's mean charges of an element differed by 0.01 e in the median, and by about 0.3 e at most, in perchlorates, where our DFT code's match a calculation with all the electrons."}, "notes": ["A Bader charge is not an oxidation state: in a salt it's usually smaller, and in an alloy it also counts how the atoms share the space.", "Our own script averages the atoms' charges, and gives any maximum of the density on a bond between two like atoms of a non-metal or metalloid to those atoms.", "Electrons between the atoms, as in an electride, count as an atom's unless the density has a maximum there."], "caution": "The crystal's structure or ground state is in some doubt; see the notes after the results.", "values": {"mean_charges_e": {"Sc": 1.33, "Mg": -1.46, "C": -2.53}, "mean_basin_volumes_Å3": {"Sc": 14.4, "Mg": 34.3, "C": 20.4}}, "structure": {"cell": {"a": 4.608}, "sites": [["Sc", "3c", 0, 0.5, 0.5], ["Mg", "1a", 0, 0, 0], ["C", "1b", 0.5, 0.5, 0.5]], "relaxed_in": "r²SCAN", "starting_structure": "a calculated one, made by putting other elements into a structure from the Materials Project or the Crystallography Open Database and relaxing it with the learned potential PET-OMat"}, "ground_state": {"method": "r²SCAN", "program": "our DFT code", "energy_above_hull_meV_per_atom": 0, "magnetic_order": "ferromagnetic"}, "notes_on_the_results": {"notes": ["The remaining notes are on the crystal's structure and ground state.", "DFT often gives a metal weak moments that the real one lacks, so this one's may not be real."]}, "run_times": {"this_property": ["Our DFT code, r²SCAN single point with Bader charges (5 atoms, 11×11×11 k-mesh, spin-polarised): 12 s on 4 vCPUs (AMD EPYC)."]}}